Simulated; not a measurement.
{"formula": "Ca6Ag5Si", "space_group": "Cmmm", "property": "electric field gradients and quadrupole couplings", "method": {"name": "r²SCAN", "program": "dft", "known_error": "In our tests on 74 crystals, 83 quadrupole couplings of various elements lay typically 10% from the measured ones, and within 25% four times in five, though small ones can be far off."}, "notes": ["The gradients are for atoms at rest. Vzz is the tensor's principal value of largest size. A coupling is the size of eQVzz/h, for the isotope's tabulated quadrupole moment Q (Stone, IAEA, INDC(NDS)-0833, 2021). A site's number counts its element's sites in the structure's order."], "caution": "Some of these results are doubtful; see the notes after them.", "structure": {"cell": {"a": 5.125, "b": 15.422, "c": 7.474}, "sites": [["Ca", "4k", 0, 0, 0.2581], ["Ca", "8n", 0, 0.3376, 0.2536], ["Ag", "2b", 0.5, 0, 0], ["Ag", "4i", 0, 0.1672, 0], ["Ag", "4j", 0, 0.1718, 0.5], ["Si", "2c", 0.5, 0, 0.5]], "relaxed_in": "r²SCAN", "starting_structure": "a calculated one from the Alexandria database"}, "values": {"sites": {"Ca1": {"Vzz_1e21_V_per_m2": 1.2, "asymmetry": 0.06, "Vzz_axis": "along b", "isotope": "43Ca", "quadrupole_coupling_size_MHz": 1.18, "highest_NQR_line_MHz": 0.253}, "Ca2": {"Vzz_1e21_V_per_m2": -0.91, "asymmetry": 0.59, "Vzz_axis": "at 13° to its shortest bond (to Si)", "isotope": "43Ca", "quadrupole_coupling_size_MHz": 0.895, "highest_NQR_line_MHz": 0.185}, "Ag1": {"Vzz_1e21_V_per_m2": 1.48, "asymmetry": 0.52}, "Ag2": {"Vzz_1e21_V_per_m2": null}, "Ag3": {"Vzz_1e21_V_per_m2": -2.09, "asymmetry": 0.41}, "Si": {"Vzz_1e21_V_per_m2": -1.17, "asymmetry": 0.4}}}, "ground_state": {"method": "r²SCAN", "program": "dft", "energy_above_hull_meV_per_atom": 42, "magnetic_order": "none"}, "notes_on_the_results": {"notes": ["In 10²¹ V/m², Vzz comes out as +0.63 (asymmetry 0.57) at Ag2. That isn't given as a value, since it changes much with the k-points.", "At Ag1, Ag3 and Si, a coarser mesh of k-points may change the gradient by up to a quarter, or by 0.04 × 10²¹ V/m² where it is small.", "The remaining notes are on the crystal's structure and ground state.", "The crystal's relaxation began in space group P2/m with 12 atoms in the primitive cell, and ended within 0.03 Å of the higher symmetry of space group Cmmm."]}, "run_times": {"this_property": ["r²SCAN single point with electric field gradients, 2 runs (12 atoms): 15 s (300 k-points) and 28 s (648 k-points) on 16 vCPUs (AMD EPYC)."]}}